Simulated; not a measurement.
{"formula": "Zn(HSO4)2", "space_group": "P2_1/c", "property": "band gap", "method": {"name": "HSE06, without phonons or spin–orbit coupling, but for the values that name the coupling", "program": "dft"}, "structure": {"cell": {"a": 4.888, "b": 8.324, "c": 8.061, "beta": 117.83}, "sites": [["Zn", "2a", 0, 0, 0], ["H", "4e", 0.4257, 0.018, 0.6481], ["S", "4e", 0.3296, 0.6785, 0.2778], ["O", "4e", 0.0664, 0.6278, 0.3027], ["O", "4e", 0.3029, 0.6522, 0.7208], ["O", "4e", 0.3175, 0.5869, 0.1063], ["O", "4e", 0.3737, 0.1469, 0.0585]], "relaxed_in": "r²SCAN", "starting_structure": "a calculated one from the Materials Project"}, "values": {"band_gap_eV": 7.12, "gap_type": "direct", "valence_top_at": "Γ", "conduction_bottom_at": "Γ", "least_direct_gap_eV": 7.12, "band_gap_with_spin_orbit_eV": 7.12}, "ground_state": {"method": "r²SCAN", "program": "dft", "energy_above_hull_meV_per_atom": 0, "band_gap_eV": 5.77, "magnetic_order": "none"}, "notes_on_the_results": {"notes": ["Spin–orbit coupling doesn't change the gap in r²SCAN on this structure, and so is taken not to change HSE06's."], "on_the_method": {"known_error": "In our tests on 19 crystals other than halides to which it gave over 6 eV, HSE06 missed the measured gap, mostly an edge of absorption, by 0.65 eV on average, and was usually too narrow."}}, "run_times": {"this_property": ["HSE06 single point with band energies (26 atoms, 20 k-points, bands at 6 k-points): 22 s on 16 vCPUs (AMD EPYC).", "r²SCAN+SOC single point with band energies (26 atoms, 36 k-points, with a search for the band edges over many further k-points): 28 s on 16 vCPUs (AMD EPYC).", "Together these used 13 vCPU-minutes.", "Of these, the runs added for a study of the band edges with spin–orbit coupling (methods run: r²SCAN+SOC) used 7.5 vCPU-minutes.", "A calculation may also rest on runs that weren't added for it."]}}